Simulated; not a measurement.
{"formula": "YCuGa4", "space_group": "Cmcm", "property": "orbital make-up of the electronic states", "method": {"name": "r²SCAN, with Löwdin's projections of the states", "program": "our DFT code", "known_error": "In our tests on 61 crystals, our DFT code and VASP agreed within 0.05 eV on a centre and 1 point on a share nine times in ten, but another choice of orbitals often changes a share by 10 to 60% of itself, and typically moves a centre by 0.1 eV, or by 0.3 for an early metal's d and 0.7 for a metal's p."}, "notes": ["Our DFT code projects the states on free atoms' orbitals, made orthogonal by Löwdin's method, and our own script averages over energy, so counts and shares are approximate.", "A shell's centre is the mean energy of the middle 80% of its filled states, over all its element's atoms, and its marks are the means around their 10% and 90% points. Its count includes its share of the bonds, so a formally empty shell has one too.", "Energies are from the Fermi level, and states are counted down to −12 eV, or −17 for Y 4d, Ga 4s and Ga 4p. A shell may have gaps between its marks, so its centre is a mean and needn't be a level. Weight in a distant band can pull a mark far out, and the centre too.", "Densities of states are of both spins, and are converged to about 5%, except beside narrow peaks and in dips. Those at the Fermi level are averaged over about 0.1 eV, so beside a steep edge they take in its tail.", "The rest of the states lies in shells that aren't named, such as most elements' outer s, or in no orbital, as between the atoms. Most metals' empty p shells aren't projected on, so their neighbours' counts and shares take in part of that weight.", "The d shell of Y is wide enough to take in part of the neighbours' states, so its weight in the filled states and at the Fermi level can be too high."], "structure": {"cell": {"a": 4.064, "b": 15.517, "c": 6.625}, "sites": [["Y", "4c", 0, 0.387, 0.25], ["Cu", "4c", 0, 0.7284, 0.25], ["Ga", "4a", 0, 0, 0], ["Ga", "4c", 0, 0.5732, 0.25], ["Ga", "8f", 0, 0.1818, 0.0525]], "relaxed_in": "r²SCAN", "starting_structure": "a calculated one from the Alexandria database"}, "values": {"filled_shells": {"Y 4d": {"electrons_per_atom": 2.2, "centre_eV": -2.89, "lower_mark_eV": -7.3, "upper_mark_eV": -0.5}, "Cu 3d": {"electrons_per_atom": 9.7, "centre_eV": -4.21, "lower_mark_eV": -5.1, "upper_mark_eV": -3.2}, "Ga 4s": {"electrons_per_atom": 1.1, "centre_eV": -6.58, "lower_mark_eV": -10.3, "upper_mark_eV": -1.9}, "Ga 4p": {"electrons_per_atom": 2.1, "centre_eV": -3.91, "lower_mark_eV": -8.7, "upper_mark_eV": -1.0}}, "states_at_the_fermi_level_per_eV_per_atom": 0.31, "mean_states_per_eV_per_atom_in_ranges_from_the_fermi_level": {"−1.5 to 0 eV": 0.3, "−0.3 to 0 eV": 0.29, "0 to 0.3 eV": 0.31, "0 to 1.5 eV": 0.36}, "shares_at_the_fermi_level_percent": {"Ga 4p": 46, "Y 4d": 26, "Ga 4s": 19, "Cu 3d": 5, "the rest": 5}, "states_at_the_fermi_level_per_eV_per_atom_of_its_element": {"Y 4d": 0.47, "Cu 3d": 0.096, "Ga 4s": 0.085, "Ga 4p": 0.21}}, "ground_state": {"method": "r²SCAN", "program": "our DFT code", "energy_above_hull_meV_per_atom": 40, "magnetic_order": "none"}, "notes_on_the_results": {"notes": ["Within 1.5 eV of the Fermi level the density of states, per eV and atom and averaged over about 0.1 eV, is highest (0.43) at +1.30 eV. Within 1.5 eV of the Fermi level it is lowest (0.26) at −0.55 eV.", "The remaining notes are on the crystal's structure and ground state.", "The crystal's relaxation began in space group P2_1/m with 12 atoms in the primitive cell, and ended within 0.03 Å of the higher symmetry of space group Cmcm."]}, "run_times": {"this_property": ["Our DFT code, r²SCAN single point with density of states (12 atoms, 270 k-points, 1,530-point k-mesh for the density of states): 52 s on 16 vCPUs (AMD EPYC)."]}}